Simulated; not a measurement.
{"formula": "Sr5P8", "space_group": "C2/m", "property": "point defect", "of": {"defect": "Sr vacancy", "site": ["Sr", "2a", 0, 0, 0]}, "method": {"name": "HSE06 supercell at one k-point, with the atoms held where r²SCAN+rVV10 left them after a search in PBEsol, and corrected for its size", "program": "VASP 6.6.1, with our DFT code for the band gap and the permittivities, and pydefect 0.10.1 for the correction"}, "notes": ["Charges from +2 to −2 were calculated, in a supercell of 52 atoms whose images lie 11.4 Å apart. There, at one mean-value k-point, away from Γ, VASP relaxed 14 defect structures with PBEsol, and then, with r²SCAN+rVV10, the best at each charge that the defect held. A relaxation stops, often at its first step in the second functional, once it is predicted to gain under 4 meV more in the first or 8 meV in the second, and that gain is counted. One that runs out of steps may have up to 50 meV left. The size correction (after Kumagai and Oba) uses a static permittivity of 14 to 23 by axis. Of three sites it is on the one that is lowest at a charge of 0, by 0.15 and 0.83 eV in PBEsol. Its other charges were started only there, and on another site its levels may differ.", "Each charge's spin was chosen at a k-point that splits degenerate levels, and in PBEsol unless another came close there, so a higher one may be the true one.", "The remaining notes are on the crystal's structure and ground state.", "The gap in r²SCAN+rVV10 is typically 20 to 30% too narrow, by our tests."], "caution": "Some of these results are doubtful; see the notes after them.", "structure": {"cell": {"a": 7.219, "b": 12.406, "c": 7.826, "beta": 108.19}, "sites": [["Sr", "2a", 0, 0, 0], ["Sr", "4g", 0, 0.3234, 0], ["Sr", "4h", 0, 0.1651, 0.5], ["P", "4i", 0.2891, 0, 0.7391], ["P", "4i", 0.4481, 0, 0.3393], ["P", "8j", 0.2245, 0.3527, 0.7352]], "relaxed_in": "r²SCAN+rVV10", "starting_structure": "a calculated one, made by putting other elements into a structure from the Materials Project or the Crystallography Open Database and relaxing it with the learned potential PET-OMat"}, "values": {"host_band_gap_eV": 1.87, "stable_charges": null, "transition_levels": [{"charges": "0/-2", "above_valence_band_eV": null, "below_conduction_band_eV": null}]}, "ground_state": {"method": "r²SCAN+rVV10", "program": "our DFT code", "energy_above_hull_meV_per_atom": 5, "magnetic_order": "none"}, "notes_on_the_results": {"notes": ["VASP then ran HSE06 on three of the defect's structures and on the perfect cell, with the atoms held. Those are the states that were stable in r²SCAN or might become so, and the hybrid hasn't tested any other charge. The valence-band top is the perfect cell's highest level, moved by r²SCAN's step from its k-point to the true top, and the gap of 1.9 eV is HSE06's by our DFT code.", "As the Fermi level rises through the gap, the defect's charge seems to go from 0 to −2. (0/−2) isn't settled: at a charge of −1, its hole might trap itself in so polar a crystal, and no distortion that would trap it was calculated. Whatever that state's energy, the charges 0 and −2 cross 0.55 eV above the valence-band top and 1.31 eV below the conduction-band bottom. The charge of 0 may not be stable at all, since the state at a charge of −1 may lie lower. No positive state was found to be stable in the gap (though the crossing (+2/0) lies only 0.33 eV inside the valence band).", "Counting from the valence-band top, the study from r²SCAN+rVV10's energies, in the same gap, has (0/−2) unsettled at 0.62 eV. Not all of that study's levels are settled.", "At a charge of 0, with two unpaired electrons and 79% of the atoms' spin on four P, its 8 nearest P (at first 3.00 to 3.49 Å away) move by under 0.05 Å on average. At a charge of −2, its 8 nearest P (at first 3.00 to 3.49 Å away) move by under 0.05 Å on average.", "The study in r²SCAN has these doubts, which the hybrid hasn't tested. Two or more of the vacancy's holes can bond the anions around it in many ways, and the search began from few of those. In our tests on cations' vacancies a wider one lowered some states by over 1 eV, and changed the stable charges of 25 of 38, mostly by adding a positive one low in the gap. So at the charges that hold that many holes the energy may be too high, and a stable charge or a level may be missing or wrong."], "on_the_method": {"known_error": "This sort of defect wasn't checked systematically, but donors' levels deeper than 0.1 eV were 0.3 eV from measured ones on average, and anion vacancies' 0.5 eV."}}, "run_times": {"this_property": ["Our DFT code, r²SCAN single point, 2 runs (13 atoms): 5 s (30 k-points) and 23 s (120 k-points) on 4 vCPUs (AMD EPYC).", "Our DFT code, r²SCAN single point with band energies, 2 runs (13 atoms, 30 k-points): 6 s (bands at 46 k-points) and 10 s (bands at 78 k-points) on 16 vCPUs (AMD EPYC).", "Our DFT code, r²SCAN single point with band energies, 2 runs (13 atoms, 30 k-points): 13 s (bands at 10 k-points) and 14 s (bands at 30 k-points) on 4 vCPUs (AMD EPYC).", "Our DFT code, HSE06 single point with band energies (13 atoms, 48 k-points, bands at 6 k-points): 2.8 min on 16 vCPUs (AMD EPYC).", "Our DFT code, r²SCAN single point with band energies (13 atoms, 63 k-points, bands at 4 k-points): 12 s on 4 vCPUs (Intel Xeon).", "Our DFT code, r²SCAN DFPT Γ-point phonons, permittivity and Born charges with their ground state (13 atoms, 84 k-points, further k-points of its own for the field's response): 74 s on 16 vCPUs (AMD EPYC).", "pydefect, finite-size charge corrections, 14 runs: 2 to 4 s each on 4 vCPUs, summing to 32 s.", "Its runs, timed or not, include those on the perfect crystal, and the semilocal search for the defect's structures."]}}